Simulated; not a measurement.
{"material": "amorphous SiO₂/largely crystalline HfO₂ with an oxide layer of 75% Tm and 25% Po", "family": "dipole layers between amorphous silica and largely crystalline hafnia", "design": {"dopant": "Po", "codopant": "Tm", "share": 75}, "added_cations_1e14_per_cm2": {"Po": 1.81, "Tm": 5.44}, "method": "Learned potentials made this structure. NEP89 quenched the two films, and PET-MAD relaxed them, and then, with every mass set to 25 u, melted the middle of the stack at 5000 K, held it at 3200 K for 4.5 ps, cooled it to 1400 K in 9 ps and then to 100 K, and relaxed it. r²SCAN in our DFT code at 500 eV (PAW, Γ point, dipole correction) then relaxed it for up to 12 steps, towards 0.12 eV/Å. Atoms tagged 0 stayed where the potentials put them, and those tagged 2 moved as one body. The undoped stacks' and crystalline oxides' values were calculated beforehand in our DFT code, with the same PAW files. A threshold shift is the vacuum step of a blank, which is the same stack with a layer of HfO₂, less this stack's. The learned potential is poor for open 4f shells, so it melted Lu in place of Tm, and only the DFT relaxation tells the two apart. There Tm is trivalent, with its 4f electrons held in the core, so their levels are left out of the gap.", "check_against_measurements": "This method missed its check: for six elements, differences between mean shifts were 0.32 V off, where 0.25 was allowed and predicting no change gives 0.44. That supports a large change's direction, and not its size. The other quantities are unchecked. No measured shift was compared for Po. No measured shift was compared for Tm.", "limits": "There is no silicon channel, gate metal or fixed charge, and the layer was put at the interface by hand. The potentials have no explicit long-range electrostatics. PET-MAD's energies favour large dipoles more than r²SCAN's do, so it probably exaggerates differences between layers. The slab's free faces can set its gap. The melt's height is fixed by an assumed volume for each oxide, which the added thickness mostly repeats.", "note": "This is one small glass. Its step scatters from glass to glass by 0.6 to 1.2 V, depending on the layer, so only the mean of many is a prediction. A state's shares are as our DFT code divides it among the atoms, and another division would give other shares.", "caution": "Some of these results are doubtful; see the notes after them.", "zero_of_the_shifts": "The blank only adds HfO₂ to HfO₂, which should shift nothing, yet its vacuum step lies 0.26 ± 0.05 V from that of the stack with no layer, for an unknown cause. So the zero of these shifts is unsure by about that much, and those from the blank were mostly more negative than the measured ones.", "threshold_shift_of_all_cells_V": {"mean": -0.529, "standard_error": 0.073, "cells": 125, "mean_from_the_stack_with_no_layer": -0.262}, "r2SCAN": {"vacuum_step_hafnia_less_silica_eV": -1.109, "slab_gap_eV": 2.838, "highest_filled_state_shares": {"Si": 0.03, "O": 0.94, "Hf": 0.0, "Tm": 0.02, "Po": 0.0}, "lowest_empty_state_shares": {"Si": 0.02, "O": 0.44, "Hf": 0.0, "Tm": 0.01, "Po": 0.52}, "threshold_shift_V": -0.131, "largest_force_left_eV_per_angstrom": 0.043, "dopants": {"Po": {"effective_coordination_number": 3.58, "oxygen_bond_angstrom": 2.077, "share_of_its_oxygens_on_Si": 0.78, "share_of_its_oxygens_on_Hf": 0.11}, "Tm": {"effective_coordination_number": 5.24, "oxygen_bond_angstrom": 2.195, "share_of_its_oxygens_on_Si": 0.52, "share_of_its_oxygens_on_Hf": 0.52}}, "Si_O_Si_bridges": 38, "oxygens_on_one_Si": 20, "O_O_bonds": 0}, "structure_from_the_learned_potentials": {"cell_angstrom": [10.5, 10.5, 29.0], "elements": "Si Si O O O O Si Si O Si Si Si O O Si O O O O O Si Si Si O Si Si O O Si Si O Si O O O O O Si Si O O O O O O O O O O O Si O Si O O O Si O O O Si O O O O O O O O Si Si O O O O O Hf Hf Hf O O O Hf O O O O O Hf O Hf O Hf O O O O Hf O O Hf O Hf Hf Hf O O Hf Hf O Hf O O O O O Hf O O O O O Hf Hf Hf O Hf O Hf O O O O O O Hf O O O O O Hf O Hf O O O O Tm O O O Tm O O Tm Po O O O Tm Po Tm Tm O", "tags": "111011101000100000101010100111110001000011100110010010100101111001100101112111111212122221212121122212221112112222121112212121122211112222221121111111111111111111111", "positions_angstrom": [[0.553, 1.555, 10.528], [8.136, 1.139, 9.183], [1.715, 5.63, 9.467], [2.651, 1.291, 7.174], [5.387, 8.159, 12.32], [3.887, 9.771, 19.186], [3.876, 7.831, 11.974], [8.625, 1.405, 6.064], [8.037, 6.395, 12.605], [2.862, 2.906, 7.104], [1.826, 6.92, 8.457], [10.411, 3.842, 6.015], [3.907, 6.526, 10.978], [6.499, 3.457, 7.338], [7.624, 4.631, 7.382], [4.256, 3.054, 6.183], [7.015, 5.874, 6.558], [8.949, 10.359, 5.642], [6.526, 9.662, 16.606], [7.37, 8.236, 5.516], [6.787, 0.282, 15.434], [3.783, 0.12, 7.211], [2.186, 4.082, 9.752], [3.461, 9.398, 6.18], [9.964, 8.635, 13.527], [7.291, 8.768, 8.722], [8.755, 1.414, 7.708], [2.492, 3.318, 13.899], [8.351, 4.748, 13.008], [7.232, 3.983, 10.186], [9.514, 1.068, 10.13], [4.434, 5.02, 11.397], [2.096, 7.242, 5.311], [6.136, 8.044, 7.832], [7.091, 1.838, 5.578], [6.453, 1.774, 15.983], [9.135, 4.276, 6.927], [0.604, 6.722, 5.798], [6.324, 7.329, 6.369], [3.176, 3.6, 8.563], [0.767, 1.838, 12.12], [6.639, 0.762, 18.483], [7.276, 2.398, 9.76], [7.843, 4.937, 8.946], [9.776, 2.42, 5.433], [7.559, 8.009, 10.116], [1.598, 8.353, 9.206], [1.421, 3.504, 6.598], [3.222, 7.095, 7.634], [8.217, 4.129, 11.476], [3.409, 7.758, 6.156], [8.639, 8.682, 7.763], [8.602, 7.218, 16.126], [4.869, 7.239, 5.647], [3.192, 9.078, 11.145], [10.0, 7.893, 5.533], [8.78, 8.806, 6.115], [1.583, 0.379, 10.033], [7.026, 10.352, 8.97], [5.734, 4.496, 10.531], [1.527, 2.016, 13.547], [7.028, 7.316, 15.552], [0.951, 3.006, 9.845], [5.224, 0.85, 6.987], [3.758, 9.966, 8.672], [1.264, 0.79, 18.264], [3.135, 4.062, 11.053], [0.204, 5.249, 5.178], [0.657, 6.54, 7.416], [2.556, 9.596, 9.76], [5.748, 2.313, 6.466], [8.706, 8.894, 12.438], [4.503, 4.097, 15.613], [1.0, 9.788, 16.297], [7.988, 2.474, 23.817], [7.244, 4.342, 14.075], [5.086, 8.122, 16.61], [5.23, 4.114, 19.539], [4.944, 7.817, 19.728], [3.967, 2.337, 19.542], [3.193, 1.824, 16.538], [2.738, 5.978, 23.81], [10.178, 7.644, 19.646], [10.43, 2.476, 23.76], [0.746, 4.249, 18.019], [7.99, 5.972, 23.812], [2.732, 9.477, 23.814], [10.384, 7.729, 21.803], [9.135, 7.726, 23.389], [3.497, 4.638, 18.566], [6.548, 9.473, 22.289], [0.993, 2.502, 20.188], [9.136, 0.723, 23.392], [9.094, 5.967, 19.641], [7.661, 4.22, 22.0], [9.416, 7.866, 14.856], [2.621, 0.816, 13.769], [3.882, 0.725, 23.39], [5.134, 0.724, 21.805], [7.663, 0.721, 22.003], [10.037, 0.648, 15.892], [5.134, 7.723, 21.803], [3.882, 7.726, 23.387], [3.884, 4.226, 23.391], [10.304, 0.709, 19.63], [9.053, 9.381, 19.873], [8.805, 5.628, 16.286], [1.298, 5.978, 22.283], [7.612, 9.436, 18.448], [4.686, 6.539, 15.598], [6.548, 5.972, 22.288], [7.662, 7.725, 22.001], [5.134, 4.224, 21.806], [10.385, 0.725, 21.804], [1.088, 9.47, 20.066], [10.431, 5.978, 23.757], [2.072, 5.923, 17.958], [6.247, 7.808, 18.246], [6.284, 9.398, 20.195], [2.412, 7.729, 21.995], [2.413, 0.728, 21.998], [1.014, 7.709, 18.098], [6.547, 2.471, 22.29], [7.724, 2.36, 17.836], [1.296, 9.478, 22.284], [5.885, 10.194, 14.239], [5.131, 0.78, 19.768], [10.426, 9.478, 23.759], [1.299, 2.477, 22.286], [2.737, 2.477, 23.815], [9.058, 2.593, 19.366], [0.253, 9.944, 13.932], [9.175, 2.606, 16.491], [6.372, 2.546, 20.227], [5.173, 9.473, 23.757], [9.135, 4.222, 23.387], [5.179, 2.473, 23.763], [5.181, 5.977, 23.763], [7.983, 9.474, 23.822], [2.413, 4.227, 22.0], [3.642, 7.387, 18.192], [10.158, 4.293, 19.733], [10.385, 4.223, 21.801], [2.138, 9.43, 17.993], [1.702, 5.588, 16.01], [4.678, 5.016, 12.956], [9.835, 4.608, 13.584], [1.156, 5.974, 20.076], [3.24, 5.524, 14.401], [9.09, 0.397, 17.808], [0.454, 2.094, 14.782], [8.852, 8.035, 17.51], [10.35, 4.256, 15.604], [8.35, 0.082, 15.014], [3.032, 7.64, 13.393], [2.323, 2.68, 18.327], [9.217, 7.229, 11.137], [0.288, 7.609, 12.561], [5.765, 5.982, 20.138], [3.491, 9.272, 16.337], [6.41, 5.068, 15.818], [4.244, 2.234, 14.922], [6.876, 8.42, 13.563], [2.285, 9.412, 14.545], [6.505, 4.001, 17.881]]}, "structure_after_r2SCAN": {"cell_angstrom": [10.5, 10.5, 29.0], "elements": "Si Si O O O O Si Si O Si Si Si O O Si O O O O O Si Si Si O Si Si O O Si Si O Si O O O O O Si Si O O O O O O O O O O O Si O Si O O O Si O O O Si O O O O O O O O Si Si O O O O O Hf Hf Hf O O O Hf O O O O O Hf O Hf O Hf O O O O Hf O O Hf O Hf Hf Hf O O Hf Hf O Hf O O O O O Hf O O O O O Hf Hf Hf O Hf O Hf O O O O O O Hf O O O O O Hf O Hf O O O O Tm O O O Tm O O Tm Po O O O Tm Po Tm Tm O", "tags": "111011101000100000101010100111110001000011100110010010100101111001100101112111111212122221212121122212221112112222121112212121122211112222221121111111111111111111111", "positions_angstrom": [[0.542, 1.559, 10.48], [8.135, 1.124, 9.176], [1.676, 5.624, 9.453], [2.651, 1.291, 7.174], [5.421, 8.138, 12.074], [3.94, 9.732, 18.896], [3.901, 7.782, 11.817], [8.625, 1.405, 6.064], [8.074, 6.344, 12.483], [2.862, 2.906, 7.104], [1.826, 6.92, 8.457], [10.411, 3.842, 6.015], [3.906, 6.497, 10.798], [6.499, 3.457, 7.338], [7.624, 4.631, 7.382], [4.256, 3.054, 6.183], [7.015, 5.874, 6.558], [8.949, 10.359, 5.642], [6.608, 9.619, 16.384], [7.37, 8.236, 5.516], [6.848, 0.215, 15.195], [3.783, 0.12, 7.211], [2.15, 4.078, 9.725], [3.461, 9.398, 6.18], [10.038, 8.621, 13.312], [7.291, 8.768, 8.722], [8.755, 1.414, 7.708], [2.552, 3.351, 13.765], [8.384, 4.701, 12.906], [7.204, 3.945, 10.128], [9.505, 1.054, 10.12], [4.433, 5.0, 11.261], [2.096, 7.242, 5.311], [6.136, 8.044, 7.832], [7.091, 1.838, 5.578], [6.479, 1.707, 15.73], [9.135, 4.276, 6.927], [0.604, 6.722, 5.798], [6.324, 7.329, 6.369], [3.176, 3.6, 8.563], [0.795, 1.87, 12.05], [6.669, 0.714, 18.246], [7.248, 2.369, 9.709], [7.843, 4.937, 8.946], [9.776, 2.42, 5.433], [7.593, 7.967, 10.077], [1.575, 8.359, 9.175], [1.421, 3.504, 6.598], [3.222, 7.095, 7.634], [8.196, 4.073, 11.398], [3.409, 7.758, 6.156], [8.639, 8.682, 7.763], [8.701, 7.202, 15.914], [4.869, 7.239, 5.647], [3.156, 9.069, 11.109], [10.0, 7.893, 5.533], [8.78, 8.806, 6.115], [1.566, 0.381, 9.984], [7.026, 10.352, 8.97], [5.688, 4.433, 10.378], [1.633, 2.033, 13.433], [7.141, 7.294, 15.339], [0.915, 3.004, 9.771], [5.224, 0.85, 6.987], [3.758, 9.966, 8.672], [1.253, 0.771, 17.96], [3.099, 4.056, 11.023], [0.204, 5.249, 5.178], [0.657, 6.54, 7.416], [2.533, 9.601, 9.727], [5.748, 2.313, 6.466], [8.761, 8.853, 12.253], [4.61, 4.068, 15.441], [1.04, 9.723, 16.04], [8.018, 2.429, 23.558], [7.295, 4.27, 13.972], [5.129, 8.124, 16.384], [5.268, 4.062, 19.306], [5.001, 7.758, 19.474], [3.994, 2.299, 19.339], [3.394, 1.748, 16.36], [2.768, 5.934, 23.552], [10.208, 7.612, 19.383], [10.46, 2.432, 23.501], [0.798, 4.187, 17.76], [8.02, 5.928, 23.553], [2.762, 9.433, 23.556], [10.414, 7.684, 21.544], [9.165, 7.681, 23.131], [3.55, 4.593, 18.328], [6.578, 9.429, 22.031], [1.047, 2.456, 19.926], [9.166, 0.678, 23.133], [9.156, 5.921, 19.376], [7.691, 4.176, 21.742], [9.532, 7.854, 14.657], [2.728, 0.834, 13.587], [3.912, 0.68, 23.131], [5.164, 0.679, 21.546], [7.693, 0.676, 21.745], [10.089, 0.612, 15.708], [5.165, 7.678, 21.544], [3.912, 7.682, 23.128], [3.914, 4.181, 23.133], [10.34, 0.684, 19.379], [9.096, 9.346, 19.648], [8.9, 5.614, 16.089], [1.328, 5.934, 22.025], [7.65, 9.394, 18.23], [4.794, 6.534, 15.382], [6.578, 5.928, 22.03], [7.692, 7.68, 21.743], [5.164, 4.179, 21.548], [10.416, 0.68, 21.545], [1.14, 9.456, 19.798], [10.461, 5.933, 23.498], [2.124, 5.894, 17.761], [6.304, 7.758, 18.002], [6.315, 9.353, 19.948], [2.442, 7.684, 21.737], [2.443, 0.683, 21.74], [1.072, 7.679, 17.867], [6.577, 2.426, 22.031], [7.754, 2.308, 17.63], [1.326, 9.433, 22.026], [5.911, 10.107, 14.037], [5.152, 0.732, 19.513], [10.456, 9.433, 23.501], [1.329, 2.432, 22.028], [2.767, 2.433, 23.557], [9.1, 2.554, 19.138], [0.325, 9.941, 13.675], [9.199, 2.572, 16.285], [6.419, 2.494, 19.967], [5.203, 9.429, 23.499], [9.165, 4.177, 23.129], [5.209, 2.429, 23.505], [5.211, 5.933, 23.504], [8.014, 9.429, 23.564], [2.443, 4.182, 21.742], [3.695, 7.338, 17.958], [10.21, 4.245, 19.479], [10.415, 4.178, 21.543], [2.164, 9.403, 17.74], [1.76, 5.583, 15.823], [4.772, 5.033, 12.794], [9.887, 4.578, 13.423], [1.206, 5.917, 19.817], [3.312, 5.472, 14.258], [9.11, 0.361, 17.582], [0.587, 2.067, 14.695], [8.928, 8.008, 17.307], [10.435, 4.205, 15.451], [8.413, 0.059, 14.783], [3.099, 7.557, 13.239], [2.389, 2.631, 18.06], [9.246, 7.14, 11.018], [0.343, 7.578, 12.34], [5.82, 5.932, 19.888], [3.524, 9.231, 16.098], [6.499, 5.088, 15.691], [4.393, 2.226, 14.743], [6.927, 8.323, 13.332], [2.357, 9.397, 14.291], [6.557, 3.956, 17.668]]}, "notes_on_the_results": {"known_limit": "Where our DFT code holds a lanthanide's 4f shell in the core, it uses pslibrary's PAW files with an added f projector. That projector was set by agreement with VASP, so a repeat in VASP isn't wholly independent. "}, "run_times": ["melt and quench of 2 cells with the learned potential PET-MAD, 64 runs (165 atoms): 2,279 to 7,648 s each on 4 vCPUs (AMD EPYC, Intel Xeon).", "r²SCAN relaxation in our DFT code, 127 runs (165 atoms): 363 to 1,879 s each on 16 vCPUs (AMD EPYC, Intel Xeon).", "HSE06 single point in our DFT code, 4 runs (165 atoms): 775 to 1,304 s each on 16 vCPUs (AMD EPYC, Intel Xeon)."]}